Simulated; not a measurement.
{"formula": "GaO", "space_group": "Imm2", "property": "infrared spectrum", "method": {"name": "r²SCAN, from the harmonic vibrations at Γ and the Born charges", "program": "dft", "known_error": "In our tests of r²SCAN on 200 measured infrared and Raman lines of 41 crystals, half of the frequencies were within 1.6% and nine in ten within 7%, soft ones worst, but no intensity was compared with a measurement."}, "notes": ["Only a few kinds of bond are examined in naming a mode's motion, so it may also stretch others.", "The lines are at their harmonic, transverse frequencies. Stability away from Γ wasn't calculated. Intensities are areas, averaged over directions and for a mole of the formula as it's written. A relative one has the largest as 100, and is null where symmetry forbids the line. Brackets give the direction of the field that is absorbed. Only the main shares of the kinetic energy are given.", "The remaining notes are on the crystal's structure and ground state.", "The crystal lies 37 meV per atom above another structure of this formula, one from our own calculations in space group Pbca.", "The gap in r²SCAN is typically 20 to 30% too narrow, by our tests."], "caution": "Some of these results are doubtful; see the notes after them.", "values": {"infrared_active_lines": 7, "strongest_line_cm-1": 516, "its_intensity_km_per_mol": 431, "total_intensity_km_per_mol": 1273, "highest_polar_longitudinal_frequency_cm-1": 722, "lines": [{"frequency_cm-1": 143, "symmetry": "A1 (∥ c)", "relative_intensity": 4, "raman_active": true, "kinetic_energy": "O 85%"}, {"frequency_cm-1": 158, "symmetry": "A2", "relative_intensity": null, "raman_active": true, "kinetic_energy": "Ga 91%"}, {"frequency_cm-1": 267, "symmetry": "B2 (∥ b)", "relative_intensity": 11, "raman_active": true, "kinetic_energy": "Ga 82%, O 18%"}, {"frequency_cm-1": 321, "symmetry": "B2 (∥ b)", "relative_intensity": 28, "raman_active": true, "kinetic_energy": "O 68%, Ga 32%"}, {"frequency_cm-1": 346, "symmetry": "A1 (∥ c)", "relative_intensity": 5, "raman_active": true, "kinetic_energy": "Ga 91%"}, {"frequency_cm-1": 516, "symmetry": "B1 (∥ a)", "relative_intensity": 100, "raman_active": true, "kinetic_energy": "O 81%, Ga 19%", "motion": "stretches Ga–O"}, {"frequency_cm-1": 553, "symmetry": "A2", "relative_intensity": null, "raman_active": true, "kinetic_energy": "O 91%", "motion": "stretches Ga–O"}, {"frequency_cm-1": 565, "symmetry": "A1 (∥ c)", "relative_intensity": 88, "raman_active": true, "kinetic_energy": "O 87%", "motion": "stretches Ga–O"}, {"frequency_cm-1": 645, "symmetry": "B2 (∥ b)", "relative_intensity": 58, "raman_active": true, "kinetic_energy": "O 96%", "motion": "stretches Ga–O"}]}, "structure": {"cell": {"a": 3.082, "b": 8.15, "c": 4.87}, "sites": [["Ga", "4d", 0, 0.1488, 0], ["O", "4d", 0, 0.2507, 0.3504]], "relaxed_in": "r²SCAN", "starting_structure": "a calculated one from the Alexandria database"}, "ground_state": {"method": "r²SCAN", "program": "dft", "energy_above_hull_meV_per_atom": 37, "magnetic_order": "none"}, "notes_on_the_results": {"notes": ["By symmetry, the optical modes are 2A2, seen in Raman spectra alone; and 3A1 + B1 + 3B2, seen in both Raman and infrared spectra.", "The second strongest line, at 565 cm⁻¹, is 88% as strong as the strongest, so a small error could make them change places.", "The Born charges, as means over directions and each element's atoms, are 2.26 for Ga and −2.26 for O. A line's dipole needn't follow from the mean Born charges, since their principal values run from −3.18 to −1.20 for O."]}, "run_times": {"this_property": ["r²SCAN DFPT Γ-point phonons, permittivity and Born charges with their ground state (4 atoms, 240 k-points, further k-points of its own for the field's response): 57 s on 4 vCPUs (AMD EPYC)."]}}